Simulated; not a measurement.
{"material": "amorphous SiO₂/largely crystalline HfO₂ with an oxide layer of 50% Hg and 50% Sn", "family": "dipole layers between amorphous silica and largely crystalline hafnia", "design": {"dopant": "Hg", "codopant": "Sn", "share": 50}, "added_cations_1e14_per_cm2": {"Hg": 3.63, "Sn": 3.63}, "method": "Learned potentials made this structure. NEP89 quenched the two films, and PET-MAD relaxed them, and then, with every mass set to 25 u, melted the middle of the stack at 5000 K, held it at 3200 K for 4.5 ps, cooled it to 1400 K in 9 ps and then to 100 K, and relaxed it. r²SCAN at 500 eV (PAW, Γ point, dipole correction) then relaxed it for up to 12 steps, towards 0.12 eV/Å. Atoms tagged 0 stayed where the potentials put them, and those tagged 2 moved as one body. The undoped stacks' and crystalline oxides' values were calculated beforehand in the DFT code, with the same PAW files. A threshold shift is the vacuum step of a blank, which is the same stack with a layer of HfO₂, less this stack's.", "check_against_measurements": "This method missed its check: for six elements, differences between mean shifts were 0.32 V off, where 0.25 was allowed and predicting no change gives 0.44. That supports a large change's direction, and not its size. The other quantities are unchecked. No measured shift was compared for Hg. No measured shift was compared for Sn.", "limits": "There is no silicon channel, gate metal or fixed charge, and the layer was put at the interface by hand. The potentials have no explicit long-range electrostatics. PET-MAD's energies favour large dipoles more than r²SCAN's do, so it probably exaggerates differences between layers. The slab's free faces can set its gap. The melt's height is fixed by an assumed volume for each oxide, which the added thickness mostly repeats.", "note": "This is one small glass. Its step scatters from glass to glass by 0.6 to 1.2 V, depending on the layer, so only the mean of many is a prediction. A state's shares are as the DFT code divides it among the atoms, and another division would give other shares.", "zero_of_the_shifts": "The blank only adds HfO₂ to HfO₂, which should shift nothing, yet its vacuum step lies 0.26 ± 0.05 V from that of the stack with no layer, for an unknown cause. So the zero of these shifts is unsure by about that much, and those from the blank were mostly more negative than the measured ones.", "threshold_shift_of_all_cells_V": {"mean": -0.387, "standard_error": 0.074, "cells": 104, "mean_from_the_stack_with_no_layer": -0.126}, "r2SCAN": {"vacuum_step_hafnia_less_silica_eV": -0.91, "slab_gap_eV": 2.182, "highest_filled_state_shares": {"Si": 0.0, "O": 0.95, "Hf": 0.05, "Sn": 0.0, "Hg": 0.0}, "lowest_empty_state_shares": {"Si": 0.02, "O": 0.56, "Hf": 0.02, "Sn": 0.16, "Hg": 0.24}, "threshold_shift_V": -1.003, "largest_force_left_eV_per_angstrom": 0.117, "dopants": {"Hg": {"effective_coordination_number": 2.61, "oxygen_bond_angstrom": 2.112, "share_of_its_oxygens_on_Si": 0.5, "share_of_its_oxygens_on_Hf": 0.4}, "Sn": {"effective_coordination_number": 4.39, "oxygen_bond_angstrom": 1.991, "share_of_its_oxygens_on_Si": 0.47, "share_of_its_oxygens_on_Hf": 0.47}}, "Si_O_Si_bridges": 43, "oxygens_on_one_Si": 10, "O_O_bonds": 0}, "structure_from_the_learned_potentials": {"cell_angstrom": [10.5, 10.5, 29.0], "elements": "Si Si O O O O Si Si O Si Si Si O O Si O O O O O Si Si Si O Si Si O O Si Si O Si O O O O O Si Si O O O O O O O O O O O Si O Si O O O Si O O O Si O O O O O O O O Si Si O O O O O O O O Hf Hf O Hf Hf O O Hf O O Hf Hf O O O Hf O O O O O O O Hf O O Hf Hf Hf Hf O O Hf Hf O O O Hf Hf O O O O O O Hf O O Hf Hf O O O O Hf O O Hf O O O Hf O Hf O Sn O Hg Hg O O O O Sn O Hg Hg Sn Sn O O O O O O", "tags": "01010001011101111101010101100000111011110001101110110101101000011001101012222211222222211221121212121111111222211221222111212212121221111122111111111111111111111111", "positions_angstrom": [[0.085, 1.847, 6.188], [1.004, 8.111, 9.203], [5.733, 1.923, 8.85], [1.365, 2.831, 11.393], [9.48, 2.924, 5.556], [9.494, 8.159, 6.128], [8.336, 3.964, 6.183], [10.351, 10.212, 13.238], [6.788, 7.422, 5.898], [2.84, 2.231, 11.037], [6.998, 1.796, 9.878], [2.261, 9.879, 11.422], [6.843, 3.628, 5.609], [3.661, 9.113, 11.756], [4.367, 7.76, 11.173], [9.633, 2.338, 16.455], [5.691, 7.428, 12.055], [9.352, 10.42, 11.958], [8.656, 5.58, 6.079], [7.435, 7.216, 14.254], [0.212, 9.227, 6.479], [0.298, 4.028, 11.169], [4.4, 2.756, 8.455], [9.38, 4.088, 11.958], [8.275, 7.118, 6.56], [8.639, 7.22, 9.704], [10.084, 8.767, 13.928], [4.267, 8.167, 5.116], [3.259, 9.254, 5.866], [3.869, 7.798, 8.235], [1.657, 8.867, 5.755], [5.261, 3.991, 5.87], [10.176, 1.016, 14.214], [8.097, 5.879, 10.456], [1.423, 10.246, 12.773], [4.216, 2.88, 5.245], [4.74, 7.945, 9.601], [9.092, 2.006, 14.922], [6.329, 8.101, 13.39], [3.562, 3.091, 9.814], [1.594, 2.156, 5.638], [10.28, 0.24, 5.992], [2.362, 7.375, 8.663], [3.428, 4.874, 13.323], [1.334, 8.888, 10.567], [8.092, 7.309, 8.18], [7.219, 3.276, 10.549], [2.574, 0.701, 10.551], [6.915, 0.51, 10.88], [3.715, 9.208, 7.437], [7.929, 4.53, 11.372], [8.149, 8.57, 10.501], [5.203, 6.975, 5.795], [6.896, 4.764, 12.588], [8.313, 3.641, 7.764], [7.152, 9.389, 12.87], [7.903, 9.845, 11.497], [0.012, 2.103, 7.789], [10.268, 7.121, 9.57], [4.516, 6.73, 7.235], [3.172, 1.799, 5.916], [5.078, 5.465, 5.17], [3.427, 1.845, 7.526], [1.13, 5.33, 11.771], [10.158, 3.749, 9.664], [3.462, 0.288, 5.359], [4.916, 3.97, 7.482], [3.787, 2.136, 12.337], [8.437, 1.507, 9.189], [9.313, 2.744, 8.657], [2.459, 5.917, 12.54], [0.502, 9.185, 8.097], [10.468, 0.646, 18.307], [4.221, 4.22, 22.071], [1.745, 2.464, 23.829], [4.554, 5.969, 23.883], [9.804, 2.462, 23.883], [1.745, 5.967, 23.829], [7.968, 0.786, 18.284], [9.232, 6.02, 18.569], [3.111, 9.466, 22.356], [6.994, 9.468, 23.827], [5.699, 7.715, 23.457], [0.447, 4.211, 23.458], [4.221, 0.717, 22.072], [1.693, 7.717, 21.87], [0.446, 7.713, 23.457], [2.718, 7.673, 18.314], [8.057, 4.195, 18.262], [0.45, 0.712, 23.458], [8.362, 9.465, 22.356], [8.049, 2.461, 20.229], [5.531, 5.969, 19.945], [9.474, 0.714, 22.071], [3.97, 2.554, 18.457], [6.944, 7.713, 21.87], [3.299, 2.573, 16.308], [1.745, 9.464, 23.829], [0.289, 9.427, 20.04], [6.995, 5.968, 23.83], [5.195, 7.74, 18.144], [2.813, 9.436, 20.2], [6.643, 4.2, 19.71], [1.548, 4.627, 15.134], [5.223, 4.229, 18.15], [1.344, 7.695, 19.768], [1.446, 4.259, 19.75], [3.11, 5.968, 22.356], [5.696, 0.715, 23.458], [4.553, 9.465, 23.882], [6.991, 2.464, 23.828], [3.936, 9.374, 18.487], [9.291, 9.448, 18.498], [9.804, 5.963, 23.88], [1.694, 4.216, 21.873], [3.062, 9.208, 16.231], [8.36, 2.462, 22.357], [8.361, 5.963, 22.355], [4.551, 2.469, 23.884], [8.026, 9.457, 20.175], [2.829, 2.533, 20.178], [0.04, 4.328, 17.978], [9.471, 4.211, 22.072], [5.51, 2.408, 19.854], [3.111, 2.468, 22.356], [6.943, 0.715, 21.871], [0.305, 2.54, 19.909], [5.696, 4.217, 23.459], [9.304, 2.391, 18.55], [6.941, 4.217, 21.873], [8.042, 5.942, 20.225], [1.694, 0.718, 21.871], [9.472, 7.714, 22.068], [6.597, 7.734, 19.724], [5.234, 0.706, 17.842], [2.825, 5.938, 20.208], [6.642, 0.716, 19.772], [2.748, 4.284, 18.224], [4.222, 7.717, 22.069], [9.804, 9.463, 23.882], [1.382, 0.681, 19.77], [0.24, 5.916, 19.984], [4.066, 5.99, 18.49], [5.473, 9.538, 19.871], [8.992, 7.921, 15.331], [2.208, 7.146, 13.634], [7.122, 4.953, 15.0], [6.416, 1.046, 16.233], [8.862, 9.43, 16.48], [2.802, 0.702, 18.335], [9.169, 3.612, 14.48], [5.128, 8.455, 14.408], [3.511, 4.292, 15.266], [7.935, 7.612, 18.267], [3.021, 0.672, 15.717], [5.333, 3.418, 12.539], [3.452, 7.671, 15.074], [10.37, 4.302, 15.963], [5.427, 3.735, 15.075], [10.436, 7.704, 18.215], [3.864, 6.084, 16.193], [3.346, 6.523, 11.314], [9.23, 6.05, 16.13], [7.61, 1.434, 14.695]]}, "structure_after_r2SCAN": {"cell_angstrom": [10.5, 10.5, 29.0], "elements": "Si Si O O O O Si Si O Si Si Si O O Si O O O O O Si Si Si O Si Si O O Si Si O Si O O O O O Si Si O O O O O O O O O O O Si O Si O O O Si O O O Si O O O O O O O O Si Si O O O O O O O O Hf Hf O Hf Hf O O Hf O O Hf Hf O O O Hf O O O O O O O Hf O O Hf Hf Hf Hf O O Hf Hf O O O Hf Hf O O O O O O Hf O O Hf Hf O O O O Hf O O Hf O O O Hf O Hf O Sn O Hg Hg O O O O Sn O Hg Hg Sn Sn O O O O O O", "tags": "01010001011101111101010101100000111011110001101110110101101000011001101012222211222222211221121212121111111222211221222111212212121221111122111111111111111111111111", "positions_angstrom": [[0.085, 1.847, 6.188], [0.987, 8.097, 9.197], [5.733, 1.923, 8.85], [1.334, 2.921, 11.399], [9.48, 2.924, 5.556], [9.494, 8.159, 6.128], [8.336, 3.964, 6.183], [10.191, 10.193, 13.246], [6.788, 7.422, 5.898], [2.773, 2.253, 11.025], [6.993, 1.785, 9.865], [2.134, 9.904, 11.44], [6.843, 3.628, 5.609], [3.551, 9.153, 11.754], [4.246, 7.8, 11.146], [9.204, 2.344, 16.328], [5.513, 7.413, 12.072], [9.258, 10.348, 11.922], [8.656, 5.58, 6.079], [7.223, 7.224, 14.198], [0.212, 9.227, 6.479], [0.222, 4.062, 11.127], [4.4, 2.756, 8.455], [9.314, 4.065, 11.924], [8.275, 7.118, 6.56], [8.617, 7.193, 9.703], [9.961, 8.762, 13.984], [4.267, 8.167, 5.116], [3.259, 9.254, 5.866], [3.869, 7.798, 8.235], [1.657, 8.867, 5.755], [5.261, 3.991, 5.87], [9.889, 1.012, 14.164], [8.059, 5.859, 10.445], [1.282, 10.258, 12.801], [4.216, 2.88, 5.245], [4.714, 7.997, 9.605], [8.727, 1.991, 14.788], [6.148, 8.139, 13.369], [3.541, 3.078, 9.808], [1.594, 2.156, 5.638], [10.28, 0.24, 5.992], [2.362, 7.375, 8.663], [3.167, 4.854, 13.164], [1.26, 8.881, 10.572], [8.092, 7.309, 8.18], [7.188, 3.26, 10.536], [2.424, 0.73, 10.569], [6.865, 0.48, 10.825], [3.715, 9.208, 7.437], [7.856, 4.522, 11.369], [8.075, 8.519, 10.494], [5.203, 6.975, 5.795], [6.793, 4.762, 12.558], [8.313, 3.641, 7.764], [7.002, 9.39, 12.817], [7.804, 9.8, 11.461], [0.012, 2.103, 7.789], [10.245, 7.109, 9.555], [4.516, 6.73, 7.235], [3.172, 1.799, 5.916], [5.078, 5.465, 5.17], [3.427, 1.845, 7.526], [0.965, 5.436, 11.619], [10.137, 3.774, 9.626], [3.462, 0.288, 5.359], [4.916, 3.97, 7.482], [3.714, 2.12, 12.328], [8.444, 1.507, 9.196], [9.313, 2.744, 8.657], [2.288, 5.977, 12.397], [0.502, 9.185, 8.097], [9.852, 0.666, 18.132], [3.521, 4.235, 21.847], [1.045, 2.48, 23.604], [3.854, 5.984, 23.658], [9.104, 2.477, 23.659], [1.045, 5.982, 23.605], [7.363, 0.809, 18.07], [8.623, 6.03, 18.362], [2.411, 9.481, 22.132], [6.294, 9.483, 23.603], [4.999, 7.73, 23.233], [-0.253, 4.227, 23.234], [3.521, 0.732, 21.848], [0.994, 7.732, 21.646], [-0.254, 7.728, 23.233], [2.109, 7.691, 18.063], [7.454, 4.22, 18.028], [-0.25, 0.728, 23.234], [7.662, 9.48, 22.131], [7.382, 2.49, 20.001], [4.887, 5.992, 19.735], [8.774, 0.729, 21.846], [3.359, 2.56, 18.24], [6.244, 7.728, 21.646], [2.852, 2.598, 16.068], [1.045, 9.48, 23.604], [-0.36, 9.419, 19.816], [6.295, 5.983, 23.606], [4.591, 7.763, 17.924], [2.153, 9.455, 19.957], [6.014, 4.222, 19.482], [1.176, 4.702, 14.986], [4.618, 4.244, 17.938], [0.722, 7.715, 19.523], [0.821, 4.276, 19.53], [2.41, 5.984, 22.132], [4.996, 0.731, 23.234], [3.853, 9.481, 23.658], [6.292, 2.48, 23.603], [3.321, 9.399, 18.254], [8.667, 9.484, 18.311], [9.104, 5.978, 23.656], [0.994, 4.231, 21.648], [2.664, 9.248, 16.01], [7.66, 2.478, 22.132], [7.661, 5.979, 22.131], [3.851, 2.484, 23.66], [7.362, 9.481, 19.953], [2.169, 2.534, 19.944], [-0.528, 4.349, 17.814], [8.771, 4.227, 21.848], [4.857, 2.417, 19.64], [2.411, 2.483, 22.131], [6.244, 0.73, 21.647], [-0.341, 2.566, 19.728], [4.996, 4.232, 23.235], [8.694, 2.414, 18.364], [6.241, 4.232, 21.648], [7.383, 5.953, 19.99], [0.994, 0.733, 21.647], [8.772, 7.73, 21.844], [5.967, 7.757, 19.496], [4.665, 0.74, 17.589], [2.165, 5.962, 19.975], [5.999, 0.737, 19.541], [2.143, 4.288, 17.997], [3.522, 7.733, 21.845], [9.104, 9.478, 23.658], [0.769, 0.7, 19.547], [-0.403, 5.957, 19.769], [3.454, 6.007, 18.289], [4.823, 9.57, 19.645], [8.745, 7.936, 15.302], [2.044, 7.207, 13.469], [6.762, 5.026, 15.046], [5.942, 1.054, 16.01], [8.302, 9.503, 16.281], [2.189, 0.724, 18.083], [8.838, 3.582, 14.333], [4.951, 8.525, 14.393], [3.149, 4.322, 15.097], [7.339, 7.634, 18.053], [2.631, 0.701, 15.448], [5.247, 3.415, 12.515], [3.238, 7.73, 14.933], [10.009, 4.28, 15.808], [5.093, 3.798, 14.992], [9.841, 7.728, 17.921], [3.477, 6.106, 16.029], [3.221, 6.563, 11.203], [8.818, 6.009, 15.978], [7.246, 1.435, 14.53]]}, "run_times": ["melt and quench of 2 cells with the learned potential PET-MAD, 64 runs (164 atoms): 2,399 to 5,592 s each on 4 vCPUs (AMD EPYC, Intel Xeon).", "r²SCAN relaxation, 123 runs (164 atoms): 128 to 1,615 s each on 16 vCPUs (AMD EPYC, Intel Xeon).", "HSE06 single point, 4 runs (164 atoms): 412 to 1,012 s each on 16 vCPUs (AMD EPYC, Intel Xeon)."]}